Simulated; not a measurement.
{"formula": "TlRu(SO4)2", "space_group": "R-3", "property": "Bader charges", "method": {"name": "r²SCAN, with Bader's analysis of the density", "program": "our DFT code", "known_error": "In our tests on over 100 crystals, our DFT code's and VASP's mean charges of an element differed by 0.01 e in the median, and by about 0.3 e at most, in perchlorates, where our DFT code's match a calculation with all the electrons."}, "notes": ["Sites are numbered by element in the order of the structure's list, and are given only where an element's atoms differ by 0.05 e or more.", "A Bader charge is not an oxidation state: in a salt it's usually smaller, and in an alloy it also counts how the atoms share the space.", "Our own script averages the atoms' charges, and gives any maximum of the density on a bond between two like atoms of a non-metal or metalloid to those atoms.", "The values leave out spin–orbit coupling.", "The remaining notes are on the crystal's structure and ground state.", "The magnetic orders were compared without spin–orbit coupling, which is strong on Ru, and can change which is lowest.", "r²SCAN can choose the wrong magnetic order, or give one to a crystal that really has none."], "caution": "The crystal's structure or ground state is in some doubt; see the notes after the results.", "structure": {"cell": {"a": 4.783, "c": 25.207}, "sites": [["Tl", "3a", 0, 0, 0], ["Ru", "3b", 0, 0, 0.5], ["S", "6c", 0, 0, 0.2345], ["O", "6c", 0, 0, 0.2922], ["O", "18f", 0.0162, 0.3027, 0.215]], "relaxed_in": "r²SCAN", "starting_structure": "a calculated one, made by putting other elements into a structure from the Materials Project or the Crystallography Open Database and relaxing it with the learned potential PET-OMat"}, "values": {"mean_charges_e": {"Tl": 0.89, "Ru": 1.73, "S": 4.05, "O": -1.34}, "charges_of_unlike_sites_e": {"O1": -1.4, "O2": -1.32}, "mean_basin_volumes_Å3": {"Tl": 30.4, "Ru": 11.9, "S": 3.6, "O": 14.4}}, "ground_state": {"method": "r²SCAN", "program": "our DFT code", "energy_above_hull_meV_per_atom": 0, "magnetic_order": "antiferromagnetic", "kind_of_order_is_decided_in_this_method": false}, "notes_on_the_results": {"notes": ["The remaining notes are on the crystal's structure and ground state.", "The magnetic order is undecided, since the lowest states are too close to rank with confidence.", "The gap depends on the order: in r²SCAN and on the same k-points, another state, with a net moment of 1.0 μB per formula unit, has a gap that is 0.11 eV narrower.", "Without a U, the gap in r²SCAN of a compound with moments on an open d shell can be several times too narrow."]}, "run_times": {"this_property": ["Our DFT code, r²SCAN single point with Bader charges (24 atoms, 128 k-points, spin-polarised): 38 s on 16 vCPUs (AMD EPYC)."]}}